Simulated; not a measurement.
{"formula": "Sc2MgC", "space_group": "P6_3/mmc", "property": "magnetic moments under pressure", "method": {"name": "r²SCAN, from cells of slightly less and more volume with the shape and atoms relaxed, at 0 K", "program": "dft", "known_error": "In our tests of r²SCAN on three strongly magnetic metals, the net moment's fall with pressure was within 12% of the measured one in two of them, but three times too small in YFe₂, and in 29 crystals whose d ln m/d ln V was 1 or more, another meta-GGA found no magnetic order in half, and typically differed by a factor of two in the rest."}, "caution": "The crystal's structure or ground state is in some doubt; see the notes after the results.", "structure": {"cell": {"a": 3.32, "c": 16.253}, "sites": [["Sc", "4f", "1/3", "2/3", 0.5753], ["Mg", "2c", "1/3", "2/3", 0.25], ["C", "2a", 0, 0, 0]], "relaxed_in": "r²SCAN", "starting_structure": "a calculated one, made by putting other elements into a structure from the Materials Project or the Crystallography Open Database and relaxing it with the learned potential PET-OMat"}, "values": {"log_moment_slope_with_log_volume": 0.25, "hydrostatic_bulk_modulus_GPa": 66.1}, "ground_state": {"method": "r²SCAN", "program": "dft", "energy_above_hull_meV_per_atom": 8, "magnetic_order": "antiferromagnetic"}, "notes_on_the_results": {"notes": ["With 2% less and more volume (steps of 0.02 in ln V), and the shape and atoms relaxed, in the same magnetic order, the pressure changes by +1.37 and −1.27 GPa, which is a bulk modulus of 66.1 GPa. Each 1% of volume changes a by 0.28% and c by 0.44%.", "The integral of the spin density's size, which is 0.25 μB per atom, changes by −0.46% when squeezed and by +0.53% when stretched, so d ln m/d ln V is 0.25.", "The remaining notes are on the crystal's structure and ground state.", "The crystal lies 8 meV per atom above another structure of this formula, one from Alexandria in space group R-3m.", "Only some starts reach its moments, and DFT often gives such a metal moments that the real one lacks, so this one's may not be real."]}, "run_times": {"this_property": ["r²SCAN relaxation in a fixed cell, 5 runs (8 atoms, 675 k-points, spin-polarised): from 9 s (1 step) to 50 s (3 steps) on 16 vCPUs, summing to 1.9 min."]}}